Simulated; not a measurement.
{"step": "Al(CH3)3* + ScI3* → Al(CH3)3I* + ScI2*", "face": "Al₃Sc(111)", "about": "Part of a network of reactions for the thermal atomic layer deposition of Al3Sc on itself. The slab was cut from the crystal at rev-vdW-DF2's lattice (a = 4.094 Å), and is 7.3 Å thick, with its lowest 50% of atoms held and Al and Sc outermost. In rev-vdW-DF2 it had the lowest surface energy of 9 endings of 5 low-index faces that aren't polar, each in its smallest cell, at chemical potentials midway between those of the film's equilibria with its two neighbouring solids. In rev-vdW-DF2's tests of this slab with Cl, CO and an adatom, a finer k-mesh than the energies' moved an energy of adsorption by up to 0.03 eV (2.3%), a wider cell (where the site was the same) by 0.04 eV (2.8%), and more held layers by 0.11 eV (7.6%), where the percentages are of those energies' mean size.", "method": "Plane-wave PAW DFT in our DFT code. rev-vdW-DF2 made the structures and vibrations, from starts that learned potentials proposed, and r²SCAN+rVV10, optB88-vdW and RPBE are single points on those structures. optB88-vdW is close kin to rev-vdW-DF2, so their agreement shows little, and RPBE has no dispersion, so it binds large fragments too weakly. A star marks what is adsorbed. Each fragment is alone in its cell on a clean face, where a film that grows is crowded and rough. Energies are electronic, with no zero-point energy unless they say so. The slab is Al84Sc28, with its lowest 56 atoms held, in a cell of 2.03 nm² by 27.5 Å, with a dipole correction. Its k-mesh is 2×2 shifted for structures and 2×2 shifted for energies, which are extrapolated from a Gaussian smearing of 0.2 eV. Each energy had a search for lower electronic states. rev-vdW-DF2's also tested for a magnet, and the other methods have spin only where it found one. Wavenumbers are with the slab held still, so by the reduced mass the stretch of a bond to one of its atoms is too low, by up to about half where that atom is much the lighter. Reactants and products are each at their lowest found, and apart, from runs that aren't among those timed here. For a metal complex that any cycle doses, a whole silane, H2, O2, O3 and N2O, that is only among the forms in which it lands from the gas. Atoms count as bonded within 1.22 times the sum of their covalent radii plus 0.1 Å, and hollows of different stacking aren't told apart.", "search": "The learned potential PET-MAD began 18 scans and 40 guesses with the bonds half made, and refined the lowest. Another learned potential climbed from 32 copies of the lowest tops. DFT tried 1 of the lowest paths, and a lower one may exist. Moves between sites and conformers are taken to be faster than the step. One calculator jumped between all these structures, which is the likely cause of any warning on its trajectory's energy.", "known_errors": ["Against 15 barriers of small molecules on Ru, Rh, Ir and NiAl, derived from measurements (three are those of functionals that match molecular beams, one of them RPBE), the mean absolute error was 0.41 eV (46% of the mean size) in rev-vdW-DF2, 0.50 (55%) in r²SCAN+rVV10, 0.35 (39%) in optB88-vdW and 0.16 (18%) in RPBE. On average rev-vdW-DF2 put the 7 from the gas 0.56 eV (77%) too low, the 5 splittings on the surface 0.29 eV (31%) too low and the 3 recombinations 0.28 eV (22%) too high. In rev-vdW-DF2, 29 differences between them of over 0.2 eV (0.87 on average) were 58% off, and 86% had the right sign. So rev-vdW-DF2 missed our pass mark (0.2 eV and 25%, with differences under 50% off and 85% right in sign). RPBE met it. Trends between faces are barely tested. No measured case had a halogen, a precursor or a large ligand, or was on Mo or a silicide.", "In all 26 whole reactions that were checked against tabulated enthalpies (of metal halides, carbonyls and RuO₄), all four methods put the way from the gaseous precursor to the film too far uphill, by a mean 1.6 to 1.9 eV a molecule (47% to 57% of the mean size). Their spread doesn't show this error, and how it's shared among the steps is unknown.", "A random 162 steps were searched again on PET-MAD alone, about three times as hard and from another seed. In rev-vdW-DF2 its top was over 0.1 eV lower (about 14% of a typical barrier) in 24, and that much higher in 11. Only 10 of the lower ones were converged saddles that lead to the products, and those were at most 0.5 eV lower.", "As a test of the program alone, VASP made r²SCAN+rVV10 single points on the same structures for 1099 steps of smaller fragments without spin. Its barriers differed from our DFT code's by a mean 0.004 eV (0.6% of their mean size), and by at most 0.03."], "outcome": "The top is a saddle that was converged on DFT's forces, with a negative curvature along its mode. DFT relaxations from its two sides gave the structures before and after it. Those could stop at 0.05 eV/Å, so either may be a shelf and no true minimum. It's the highest point of a path of several stages, not all of which DFT followed.", "top_above_the_reactants_eV": {"rev-vdW-DF2": 0.76, "r²SCAN+rVV10": 0.77, "optB88-vdW": 0.73, "RPBE": 0.64, "range": "0.13 eV, 18% of their mean size (0.04 eV without RPBE)"}, "reaction_energy_eV": {"rev-vdW-DF2": 1.01, "r²SCAN+rVV10": 1.06, "optB88-vdW": 1.0, "RPBE": 0.82, "range": "0.24 eV, 25% of their mean size (0.06 eV without RPBE)", "signs": "agree"}, "rates": {"about": "By transition-state theory, at kT/h over the highest in free energy of the top and the two sides, with no tunnelling, diffusion or count of equivalent paths. Where two fragments meet, a constant is per site, and is to be multiplied by both coverages. The adsorbate's atoms vibrate harmonically on a rigid slab, with imaginary modes and those under 50 cm⁻¹ raised to that, which understates the entropy of what is loosely bound.", "°C": [200, 300, 400], "forward": {"rev-vdW-DF2_zero_point_change_to_the_top_eV": 0.02, "rev-vdW-DF2_prefactor_over_the_top_at_300_°C_per_s": "3.0e+12", "log10_rate_constant_per_s": {"rev-vdW-DF2": [2.9, 4.9, 6.3], "r²SCAN+rVV10": [2.4, 4.5, 5.9], "optB88-vdW": [3.0, 5.0, 6.3], "RPBE": [5.0, 6.6, 7.5], "range": [2.6, 2.1, 1.6], "range_without_RPBE": [0.6, 0.5, 0.4]}}, "backward": {"rev-vdW-DF2_zero_point_change_to_the_top_eV": 0.02, "rev-vdW-DF2_prefactor_over_the_top_at_300_°C_per_s": "5.5e+11", "log10_rate_constant_per_s": {"rev-vdW-DF2": [13.0, 13.1, 13.1], "r²SCAN+rVV10": [13.0, 13.1, 13.1], "optB88-vdW": [13.0, 13.1, 13.1], "RPBE": [13.0, 13.1, 12.9], "range": [0.0, 0.0, 0.2], "range_without_RPBE": [0.0, 0.0, 0.0]}}}, "in_rev-vdW-DF2": {"apart": {"Al(CH3)3*": "Al to 2 Al and 1 Sc; C to 1 Sc; H to 1 Sc", "ScI3*": "Sc to 3 Al; I to 1 Sc (×3)", "Al(CH3)3I*": "C to 1 Sc; I to 2 Al and 1 Sc", "ScI2*": "Sc to 3 Al; I to 1 Sc (×2)"}, "along_the_path": {"before": {"eV_against_the_top_on_the_structures_mesh": -0.09, "parting_Sc14–I16_Å": 3.07, "forming_Al1–I16_Å": 2.93, "bonded": "Sc to 3 Al; I to 1 Sc (×3)"}, "top": {"eV_against_the_top_on_the_structures_mesh": 0.0, "parting_Sc14–I16_Å": 3.8, "forming_Al1–I16_Å": 2.9, "bonded": "Sc to 3 Al; I to 1 Sc (×3)"}, "after": {"eV_against_the_top_on_the_structures_mesh": -0.18, "parting_Sc14–I16_Å": 4.91, "forming_Al1–I16_Å": 2.88, "bonded": "Sc to 3 Al; I to 1 Sc (×2); I to 1 Al and 1 Sc"}}, "at_the_top": {"bonds_to_the_slab_Å": {"Sc14–Al(s)": [2.86, 2.88, 2.96], "I15–Sc(s)": [2.93], "I16–Sc(s)": [2.94], "I17–Sc(s)": [2.99]}, "own_bonds_Å": {"Al1–C2": 1.96, "Al1–C6": 1.97, "Al1–C10": 2.02, "C10–Sc14": 2.64, "H13–Sc14": 2.23, "Sc14–I15": 2.89, "Al1–I16": 2.9, "Sc14–I17": 2.83}, "bader_charge_e": -0.52, "bader_charges_e": {"Al1": 2.24, "C2": -0.71, "C6": -0.72, "C10": -0.68, "Sc14": 1.44, "I15": -0.61, "I16": -0.67, "I17": -0.63}, "work_function_eV": {"clean": 4.43, "with_it": 4.53}, "d_band_centre_of_the_bonded_atoms_when_clean_eV": 1.96, "largest_move_of_a_slab_atom_Å": 0.25, "wavenumbers_cm-1": "36i 20 26 29 36 46 48 62 75 77 84 87 97 100 105 120 149 161 175 185 187 218 222 366 505 576 583 600 618 671 683 712 897 1033 1172 1185 1385 1388 1394 1403 1406 1414 2750 2898 2899 2923 2968 2981 2990 3008 3024", "structure_Å": "Al1 0.00 0.00 4.49; C2 0.71 0.60 6.21; H3 0.11 0.19 7.04; H4 1.75 0.29 6.38; H5 0.68 1.70 6.31; C6 -1.67 0.72 3.73; H7 -1.98 0.19 2.82; H8 -1.59 1.79 3.48; H9 -2.50 0.63 4.46; C10 0.49 -1.87 3.91; H11 1.56 -1.99 4.19; H12 -0.07 -2.71 4.34; H13 0.29 -1.85 2.81; Sc14 2.15 -2.85 2.11; I15 0.89 -5.36 2.80; I16 2.10 0.90 2.70; I17 4.83 -3.10 2.96; Al(s) 0.44 -2.36 -0.13; Al(s) 3.32 -1.40 -0.19; Al(s) 2.78 -4.39 -0.24; Sc(s) 0.05 -5.22 0.00; Sc(s) 1.12 0.44 -0.03; Sc(s) 5.41 -3.34 0.04"}}, "notes": ["Whatever has over nine atoms other than H, or touched its own image, is in a wider cell than the rest. Each energy is taken against its own cell's clean slab.", "In rev-vdW-DF2, r²SCAN+rVV10, optB88-vdW, RPBE the top lies below the reactants or the products, so the barrier is only the rise to the higher of those."], "notes_on_the_results": {"doubts": ["The minimum just after the top lies 0.43 eV below the products apart, so the way back from there is that much higher."]}, "run_times": ["a search for a fragment's poses with the learned potential PET-MAD (125 atoms): 1,780 s on 16 vCPUs (AMD EPYC).", "a search for a step's saddles with the learned potential PET-MAD (129 atoms): 4,987 s on 16 vCPUs (Intel Xeon).", "rev-vdW-DF2 search for a saddle and its ends in our DFT code, with the learned potential PET-MAD choosing the steps (129 atoms): 2,693 s on 16 vCPUs (Intel Xeon).", "rev-vdW-DF2 relaxation of a slab in our DFT code (112 atoms): 53 s on 16 vCPUs (AMD EPYC).", "rev-vdW-DF2 single point on a slab in our DFT code, with a search for lower electronic states, 3 runs (112 to 129 atoms): 47 to 405 s each on 16 vCPUs (AMD EPYC, Intel Xeon).", "r²SCAN+rVV10 single point on a slab in our DFT code, with a search for lower electronic states, 2 runs (112 to 129 atoms): 141 to 153 s each on 16 vCPUs (AMD EPYC).", "optB88-vdW single point on a slab in our DFT code, with a search for lower electronic states, 2 runs (112 to 129 atoms): 37 to 64 s each on 16 vCPUs (AMD EPYC).", "RPBE single point on a slab in our DFT code, with a search for lower electronic states, 2 runs (112 to 129 atoms): 37 to 146 s each on 16 vCPUs (AMD EPYC, Intel Xeon).", "searches for saddles and their ends with a learned potential, and not DFT (129 atoms): 49 s on one shared H100.", "rev-vdW-DF2 force constants of an adsorbate by finite differences in our DFT code, 3 runs (129 atoms): 772 to 2,504 s each on 16 vCPUs (AMD EPYC, Intel Xeon)."]}